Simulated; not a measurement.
{"formula": "LiPdCl4", "space_group": "P2_1/c", "property": "magnetic ground state among collinear orders", "method": {"name": "r²SCAN+rVV10", "program": "dft", "known_error": "On insulators without a U in our tests, it told rightly whether a magnet has a net moment or is an antiferromagnet in 124 of 135, missed measured ordered moments by 0.4 μB on average, and gave an order to 9 of 22 that really have none. Its competing phases and elements may have used any of our builds. Put on one zero, their energies agreed within 0.13 meV per atom in nine of ten, but about one magnetic run in fifty ended in another state."}, "notes": ["The moments are spins alone, and a site's is that within a sphere whose radius is about 0.4 of its atom's shortest bond.", "A label such as Cl2 counts that element's sites, in the structure's order.", "Without a U, the gap in r²SCAN+rVV10 of a compound with moments on an open d shell can be several times too narrow."], "caution": "Some of these results are doubtful; see the notes after them.", "values": {"magnetic_order": "antiferromagnetic", "kind_of_order_is_decided_in_this_method": true, "net_moment_μB_per_formula_unit": 0.0, "site_moments_μB": {"Pd": [0.54, -0.54], "Cl2": [0.17, -0.17, 0.1, -0.1]}, "list_of_orders": [{"order": "spins opposed in half of the Pd–Pd pairs at 3.62 Å, 1/4 at 6.04 Å and all at 6.12 Å", "energy_meV_per_magnetic_atom": -2.8}, {"order": "the ground state's order (spins opposed in half of the Pd–Pd pairs at 3.62 Å, 1/4 at 6.04 Å and none at 6.12 Å)", "energy_meV_per_magnetic_atom": -2.8}, {"order": "spins opposed in none of the Pd–Pd pairs at 3.62 Å, none at 6.04 Å and all at 6.12 Å", "energy_meV_per_magnetic_atom": -0.5}, {"order": "spins opposed in none of the Pd–Pd pairs at 3.62 Å, half at 6.04 Å and all at 6.12 Å", "energy_meV_per_magnetic_atom": -0.4}, {"order": "parallel spins", "energy_meV_per_magnetic_atom": 0}, {"order": "spins opposed in all of the Pd–Pd pairs at 3.62 Å, half at 6.04 Å and none at 6.12 Å", "energy_meV_per_magnetic_atom": 13.6}]}, "structure": {"cell": {"a": 6.123, "b": 3.618, "c": 11.536, "beta": 101.62}, "sites": [["Li", "2a", 0, 0, 0], ["Pd", "2d", 0.5, 0, 0.5], ["Cl", "4e", 0.1438, 0.0017, 0.3822], ["Cl", "4e", 0.3866, 0.5414, 0.6213]], "relaxed_in": "r²SCAN+rVV10", "starting_structure": "a calculated one from the Alexandria database"}, "ground_state": {"method": "r²SCAN+rVV10", "program": "dft", "energy_above_hull_meV_per_atom": 20}, "notes_on_the_results": {"notes": ["By their coarse meshes of k-points, the list's energies can be several meV off.", "Spins are opposed in half of the Pd–Pd pairs at 3.62 Å. The spins form (011) layers 3.4 Å apart, two up and two down.", "This is the lowest state found from 16 collinear starts. The list's distances and energies, per Pd, are from rougher runs with fewer k-points, on the structure relaxed from parallel spins. With the two compared states relaxed and with the full k-points, this state lies 3.0 meV per Pd below parallel spins. The list leaves out further states, from −0.4 up."]}}